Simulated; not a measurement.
{"film": "amorphous TiO₂", "guest": "Ag", "charge": "+1", "method": "Plane-wave PAW DFT in our DFT code, at Γ, in fixed periodic cells with one added atom of the guest. Many starts were proposed by a learned potential, and r²SCAN found every structure here, with a cutoff of 330 eV, coarse grids and a held total spin. Energies are single points at those structures, with a free spin and the program's search for lower electronic states, in r²SCAN, r²SCAN+rVV10 and PBEsol at 570 eV, and in HSE06 and DD-PBE0 at 510 eV. (The cutoffs are smooth, and the program's warnings quote their upper ends, 10% higher.) Another method may prefer another site, spin or path than r²SCAN's. DD-PBE0 is PBE0 with 1/ε∞ of exact exchange, here 0.18. A full shell with a wide gap was tested for a magnetic state only in r²SCAN. There is no spin–orbit coupling, and no thermal or zero-point term. A cell's highest filled and lowest empty Kohn–Sham levels are given where they lie at the guest, shifted for its images, which can put them outside the gap.", "cells": "The film is modelled by 6 periodic cells, with no surface, which were chosen from 8 for a low energy and a wide gap. First the learned potential PET-MAD-S 1.6 quenched them from the melt at a median rate of about 50 K/ps, with springs to keep hot anions from pairing. r²SCAN, in an earlier build of our DFT code, then aged each by keeping whichever of over 100 local disturbances lowered it, and r²SCAN+rVV10 relaxed it to zero stress. This record uses 3 of them.", "check_against_measurements": "This film and charge haven't been checked. In the method's main check, which it missed, singly charged ions' barriers in SiO₂ and As₂Se₃ were about a quarter too low. Six looser comparisons were from 56% too low to 31% too high, and four disputed or doubtful measurements were missed by factors of 2 to 9.", "known_errors": "Cells' barriers scatter by a median 21% of their mean. A missed chain leaves a barrier too high, and a missed site too low. Searched twice as hard from another seed, 11 barriers under 2.8 eV moved by a mean of 7% (37% at worst). Higher ones are usually too high: 11 moved by a mean of 12% (39% at worst), mostly downwards. The RPA, at r²SCAN's structures, differed from 113 full shells' barriers by a mean of 4%, and VASP's r²SCAN from 14 barriers by 1%. In cells four times as large, 9 barriers at charge +1 moved by a mean of 1.4%, and 3 other saddles weren't found again. Real films have rarer and deeper traps, and other defects, than a few small cells do.", "film_alone": {"atoms_in_a_cell": {"O": 72, "Ti": 36}, "density_g_per_cm3": 3.83, "r²SCAN_permittivity_at_Γ_as_a_median_of_three_cells": {"static": 33.0, "optical": 5.44}, "gap_at_Γ_eV": {"r²SCAN": 3.01, "r²SCAN+rVV10": 3.01, "PBEsol": 2.63, "HSE06": 4.2, "DD-PBE0": 4.3}}, "definitions": "A cell's barrier is the highest top on the lowest chain of hops found that takes the guest from its lowest site to a site at least 10 Å away, and counts from the lowest site. The search, in r²SCAN, pulled the guest from the low sites in many directions, ran elastic bands between some of them, converged the saddles that mattered, and relaxed to both sides of each. The other methods were run only at the first site and r²SCAN's one or two highest tops, so they can miss their own highest. It's that atom's own barrier, with no field and no other defect. The charge is the whole cell's, and the barrier has no correction for its images. The film's strain energy is that of its atoms as they stand, with the guest taken away, over the untouched film. Its lasting change compares the last site with the first, each emptied and relaxed. Two of the film's atoms count as bonded up to 0.33 Å over their covalent radii's sum, unless both are Si, Ge, B or P and they share two or more N, O or C neighbours. A bond is listed as broken or made only if their distance also changes by over 0.5 Å, and a metal's contacts with metals, Si or Ge aren't listed.", "this_charge's_mean_energy_over_the_stablest_at_mid-gap_eV": {"r²SCAN": 0.0, "HSE06": 0.0}, "mean_barrier_eV": {"r²SCAN": 1.7, "r²SCAN+rVV10": 1.7, "PBEsol": 1.33, "HSE06": 1.73, "DD-PBE0": 1.72}, "methods_spread_percent_of_r²SCAN's": 24, "methods_agree_on_the_cells'_order": true, "rates": {"about": "log₁₀ of the rate a second of such a move, from each method's mean barrier, with an assumed prefactor of 10¹³ a second, no field, and the film and the charge unchanged. An error of 0.2 eV is 1.5 powers of ten at 400 °C.", "100 °C": {"r²SCAN": -10.0, "r²SCAN+rVV10": -10.0, "PBEsol": -5.0, "HSE06": -10.4, "DD-PBE0": -10.2, "r²SCAN's_slowest_and_fastest_cells": [-14.2, -7.0]}, "400 °C": {"r²SCAN": 0.3, "r²SCAN+rVV10": 0.3, "PBEsol": 3.0, "HSE06": 0.0, "DD-PBE0": 0.1, "r²SCAN's_slowest_and_fastest_cells": [-2.1, 1.9]}}, "by_cell": {"cell 1": {"search": "541 pulls and 32 bands met 56 sites and 29 converged saddles, in 11,650 force calls, of which the last 3,614 gained little or nothing.", "barrier_eV": {"r²SCAN": 2.02, "r²SCAN+rVV10": 2.0, "PBEsol": 1.6, "HSE06": 2.1, "DD-PBE0": 2.05, "RPA on r²SCAN's orbitals, at Γ only, with a screening cutoff of 400 eV": 2.13}, "r²SCAN": {"lowest_site": {"film's_bonds_changed": "none", "neighbours_Å": "O 2.17, O 2.19, O 2.35", "guest's_Bader_charge_e": 0.76, "cell's_moment_μB": 0, "highest_filled_level": {"over_the_film's_valence_edge_eV": 0.36, "share_on_the_guest": 0.58}, "film's_strain_energy_eV": 0.29, "atoms_within_3.6_Å_of_the_guest_xyz": "O -0.85 -0.52 -1.93; O 0.25 -1.12 1.86; O 1.69 1.63 0.16; O 2.55 -0.31 -1.48; O -0.61 2.69 1.35; O -3.01 0.82 0.52; O -1.71 2.39 -1.35; O 0.85 1.09 3.00; O -2.21 -0.89 2.33; Ti -0.72 -2.26 -2.37; Ti -1.74 0.92 -2.75; O 1.89 -2.83 0.61; Ti -0.52 -0.50 3.41; Ti 2.81 1.24 1.72; O 1.16 -2.58 -2.10; Ti 0.84 3.38 0.60; Ti 1.81 -2.03 2.25"}, "highest_top": {"distance_from_the_lowest_site_Å": 10.0, "film's_bonds_changed_since_then": {"broken": {"Ti–O": 9}, "made": {"Ti–O": 9}}, "neighbours_Å": "O 2.12, O 2.25, O 2.29, O 2.56", "guest's_Bader_charge_e": 0.69, "cell's_moment_μB": 0, "highest_filled_level": {"over_the_film's_valence_edge_eV": 0.34, "share_on_the_guest": 0.45}, "film's_strain_energy_eV": 1.49, "atoms_within_3.6_Å_of_the_guest_xyz": "O -2.12 0.05 -0.11; O 1.44 -0.65 1.59; O 1.54 -0.91 -1.43; O -0.44 1.95 1.60; O -0.51 -2.51 -0.97; O -0.94 -0.11 -2.58; Ti -2.01 -1.33 -1.38; Ti 1.51 1.43 1.89; Ti 2.84 -0.73 0.05; O 2.74 1.02 0.45; Ti 0.98 -0.31 -3.09; O -1.29 -2.67 1.57; Ti -3.10 1.64 -0.21; O 1.46 1.46 -2.93; O 1.51 3.17 0.77; Ti -0.33 3.56 0.43"}, "hops": [{"top_eV": 1.94, "neighbours_at_the_top_Å": "O 2.09, O 2.18, O 2.29, O 2.62, O 2.62", "next_site_eV": 1.22, "neighbours_there_Å": "O 2.09, O 2.29, O 2.30, O 2.43, O 2.67", "guest_moves_Å": 5.0, "film's_largest_move_Å": 1.1, "lesser_sites_passed": 2}, {"top_eV": 1.96, "neighbours_at_the_top_Å": "O 2.07, O 2.17, O 2.35, O 2.38, O 2.66", "next_site_eV": 1.5, "neighbours_there_Å": "O 2.30, O 2.46, O 2.51, O 2.55, O 2.56, O 2.59, O 2.66, Ti 2.80", "guest_moves_Å": 3.8, "film's_largest_move_Å": 1.0, "lesser_sites_passed": 1}, {"top_eV": 1.73, "top_is": "the highest point of a pull or a band, as no saddle converged", "neighbours_at_the_top_Å": "O 2.26, O 2.42, O 2.44, O 2.47, O 2.60, O 2.62, Ti 2.88", "next_site_eV": 1.32, "neighbours_there_Å": "O 2.33, O 2.37, O 2.45, O 2.54, O 2.55, O 2.59, O 2.62, Ti 2.80", "guest_moves_Å": 0.2, "film's_largest_move_Å": 0.9, "lesser_sites_passed": 2}, {"top_eV": 2.02, "neighbours_at_the_top_Å": "O 2.12, O 2.25, O 2.29, O 2.56", "next_site_eV": 1.81, "neighbours_there_Å": "O 2.10, O 2.12, O 2.40, O 2.52", "guest_moves_Å": 2.7, "film's_largest_move_Å": 1.4, "lesser_sites_passed": 1}], "film's_bonds_changed_at_the_end": {"broken": {"Ti–O": 9}, "made": {"Ti–O": 8}}, "lasting_change_in_the_film_eV": 0.81}}, "cell 2": {"search": "198 pulls and 14 bands met 40 sites and 8 converged saddles, in 4,087 force calls, of which the last 3,529 gained little or nothing.", "barrier_eV": {"r²SCAN": 1.6, "r²SCAN+rVV10": 1.59, "PBEsol": 1.31, "HSE06": 1.66, "DD-PBE0": 1.65}, "r²SCAN": {"lowest_site": {"film's_bonds_changed": "none", "neighbours_Å": "O 2.29, O 2.36, O 2.41, O 2.57", "guest's_Bader_charge_e": 0.71, "cell's_moment_μB": 0, "highest_filled_level": {"over_the_film's_valence_edge_eV": 0.6, "share_on_the_guest": 0.5}, "film's_strain_energy_eV": 0.35, "atoms_within_3.6_Å_of_the_guest_xyz": "O 0.42 0.51 2.19; O -1.70 -1.63 -0.15; O 1.60 1.39 -1.13; O -0.55 -0.67 -2.42; O 2.26 -0.99 -1.86; Ti -1.11 -2.50 -1.53; O 0.72 -2.89 -1.06; O -2.99 0.47 -1.02; Ti -1.22 0.83 2.85; O -2.39 -0.54 2.13; O 1.26 2.80 1.28; O -2.12 1.96 1.69; Ti 3.26 0.50 -0.73; O 3.08 0.59 1.33; O -0.62 -2.36 2.40; Ti -3.38 -0.43 0.50; Ti -2.29 0.14 -2.65; Ti 1.97 1.60 2.47; Ti 1.23 -0.34 -3.31"}, "highest_top": {"distance_from_the_lowest_site_Å": 8.7, "film's_bonds_changed_since_then": {"broken": {"Ti–O": 1}, "made": {"Ti–O": 1}}, "neighbours_Å": "O 2.11, O 2.15, O 2.44, O 2.60, O 2.68", "guest's_Bader_charge_e": 0.67, "cell's_moment_μB": 0, "highest_filled_level": {"over_the_film's_valence_edge_eV": 0.26, "share_on_the_guest": 0.37}, "film's_strain_energy_eV": 1.0, "atoms_within_3.6_Å_of_the_guest_xyz": "O 0.32 0.04 2.08; O -0.98 1.16 -1.53; O 1.52 -0.50 -1.85; O -1.54 1.69 1.22; Ti -0.21 -0.20 -2.59; O 1.43 -2.21 0.51; Ti 1.96 -0.64 1.74; O -0.46 -1.96 -1.82; Ti -1.57 0.20 2.49; O -2.44 -1.07 1.58; Ti 1.24 -2.48 -1.51; O 3.19 -0.48 0.15; Ti -2.67 2.02 -0.38; O 1.25 2.76 1.48; O -3.50 0.43 -0.66"}, "hops": [{"top_eV": 1.53, "neighbours_at_the_top_Å": "O 2.12, O 2.22, O 2.25, O 2.40, O 2.56", "next_site_eV": 0.31, "neighbours_there_Å": "O 2.31, O 2.42, O 2.44, O 2.49, O 2.53, O 2.60, O 2.66", "guest_moves_Å": 6.9, "film's_largest_move_Å": 0.3, "lesser_sites_passed": 1}, {"top_eV": 1.6, "neighbours_at_the_top_Å": "O 2.11, O 2.15, O 2.44, O 2.60, O 2.68", "next_site_eV": 0.0, "neighbours_there_Å": "O 2.29, O 2.36, O 2.41, O 2.57", "guest_moves_Å": 4.9, "film's_largest_move_Å": 0.3}], "film's_bonds_changed_at_the_end": "none", "lasting_change_in_the_film_eV": 0.0}}, "cell 3": {"search": "397 pulls and 28 bands met 68 sites and 22 converged saddles, in 9,030 force calls, of which the last 3,791 gained little or nothing.", "barrier_eV": {"r²SCAN": 1.48, "r²SCAN+rVV10": 1.5, "PBEsol": 1.08, "HSE06": 1.43, "DD-PBE0": 1.45}, "r²SCAN": {"lowest_site": {"film's_bonds_changed": "none", "neighbours_Å": "O 2.27, O 2.40, O 2.51, O 2.63", "guest's_Bader_charge_e": 0.69, "cell's_moment_μB": 0, "highest_filled_level": {"over_the_film's_valence_edge_eV": 0.25, "share_on_the_guest": 0.46}, "film's_strain_energy_eV": 0.32, "atoms_within_3.6_Å_of_the_guest_xyz": "O 0.29 1.82 1.33; O -0.72 -2.20 -0.65; O -0.83 -0.37 -2.34; O 0.35 -1.94 1.73; O 1.94 0.02 -1.93; O -1.95 1.95 -0.48; O -2.30 -0.93 1.53; O 2.71 -0.54 1.28; Ti -1.29 -2.55 1.13; Ti 2.35 1.32 1.71; Ti -2.07 1.12 -2.26; Ti 0.84 -1.07 -2.97; Ti -0.50 3.22 0.20; O 2.97 1.41 -0.12; O 0.89 3.06 -0.98; Ti 3.26 -0.50 -0.61; O -3.09 -0.46 -1.30; O 2.48 -2.26 -0.53; Ti -2.13 -2.06 -1.75; O 1.28 0.65 3.13; Ti 2.07 -2.43 1.37"}, "highest_top": {"distance_from_the_lowest_site_Å": 10.3, "film's_bonds_changed_since_then": {"broken": {"Ti–O": 1}, "made": {"Ti–O": 3}}, "neighbours_Å": "O 2.10, O 2.12, O 2.42, O 2.44, O 2.70", "guest's_Bader_charge_e": 0.68, "cell's_moment_μB": 0, "highest_filled_level": {"over_the_film's_valence_edge_eV": 0.29, "share_on_the_guest": 0.36}, "film's_strain_energy_eV": 1.42, "atoms_within_3.6_Å_of_the_guest_xyz": "O -1.91 -0.85 0.16; O 1.64 -0.32 1.32; O 1.01 2.15 -0.50; O 1.69 0.15 -1.76; Ti -2.35 0.36 -1.19; O -1.95 1.86 -0.17; O -1.09 0.41 -2.52; Ti 2.62 1.34 0.22; Ti 0.49 1.59 -2.46; O -0.10 -2.97 -0.02; O 0.18 1.07 2.83; O -1.08 -1.56 2.44; Ti 0.54 -0.71 2.96; Ti 2.44 -1.96 0.71; Ti -2.87 -0.50 1.73"}, "hops": [{"top_eV": 1.04, "neighbours_at_the_top_Å": "O 2.10, O 2.24, O 2.43, O 2.45, O 2.65, Ti 2.77", "next_site_eV": 0.1, "neighbours_there_Å": "O 2.20, O 2.26, O 2.60, O 2.62, O 2.68, Ti 2.98, Ti 3.01", "guest_moves_Å": 4.3, "film's_largest_move_Å": 0.8, "lesser_sites_passed": 1}, {"top_eV": 1.47, "neighbours_at_the_top_Å": "O 2.12, O 2.30, O 2.35, O 2.52, Ti 2.56, O 2.58, O 2.63, O 2.65", "next_site_eV": 0.69, "neighbours_there_Å": "O 2.25, O 2.27, O 2.40, O 2.50, O 2.50, O 2.54", "guest_moves_Å": 7.1, "film's_largest_move_Å": 0.9, "lesser_sites_passed": 4}, {"top_eV": 1.48, "neighbours_at_the_top_Å": "O 2.10, O 2.12, O 2.42, O 2.44, O 2.70", "next_site_eV": 0.96, "neighbours_there_Å": "O 2.14, O 2.23, O 2.31, O 2.56, O 2.61", "guest_moves_Å": 3.7, "film's_largest_move_Å": 0.8, "lesser_sites_passed": 1}], "film's_bonds_changed_at_the_end": {"broken": {"Ti–O": 2}, "made": {"Ti–O": 3}}, "lasting_change_in_the_film_eV": 0.0}}}, "doubts": ["Some of these results are doubtful; see the notes after them."], "notes_on_the_results": {"doubts": ["In cell 1 the guest leaves the film damaged, so a lower way probably exists, which may be a collective one.", "In cell 3 the guest leaves the film damaged, so a lower way probably exists, which may be a collective one."]}, "run_times": ["further relaxations at one charge, in r²SCAN at the searches' cutoff, in our DFT code, 3 runs (109 atoms): 58 to 59 s each on one H100.", "a stretch of the search for hops, in r²SCAN at the searches' cutoff, in our DFT code, 4 runs (109 atoms): 468 to 1,039 s each on one H100.", "bands that could complete a lower chain, in r²SCAN at the searches' cutoff, in our DFT code, 2 runs (109 atoms): 45 to 49 s each on one H100.", "single points in r²SCAN, with the search for lower states, in our DFT code, 9 runs (108 to 109 atoms): 86 to 619 s each on 8 vCPUs (AMD EPYC 9755).", "single points in r²SCAN, then r²SCAN+rVV10, then PBEsol, with the search for lower states, in our DFT code, 9 runs (109 atoms): 121 to 206 s each on 8 vCPUs (AMD EPYC 9755).", "single points in HSE06, then DD-PBE0, with the search for lower states, in our DFT code, 9 runs (109 atoms): 16 to 41 s each on one H100.", "relaxations of the film with the guest taken out, in r²SCAN at the searches' cutoff, in our DFT code, 3 runs (108 atoms): 136 to 332 s each on 4 vCPUs (AMD EPYC 9755).", "single point with r²SCAN, then the RPA, in our DFT code, 3 runs (109 atoms): 34 to 41 s each on one H100."]}